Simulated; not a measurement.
{"formula": "K2NaBiBr6", "space_group": "P2_1/c", "property": "orbital make-up of the electronic states", "method": {"name": "r²SCAN+rVV10, with Löwdin's projections of the states", "program": "our DFT code", "known_error": "In our tests on 61 crystals, our DFT code and VASP agreed within 0.05 eV on a centre and 1 point on a share nine times in ten, but another choice of orbitals often changes a share by 10 to 60% of itself, and typically moves a centre by 0.1 eV, or by 0.3 for an early metal's d and 0.7 for a metal's p."}, "notes": ["Our DFT code projects the states on free atoms' orbitals, made orthogonal by Löwdin's method, and our own script averages over energy, so counts and shares are approximate.", "A shell's centre is the mean energy of the middle 80% of its filled states, over all its element's atoms, and its marks are the means around their 10% and 90% points. Its count includes its share of the bonds, so a formally empty shell has one too.", "Energies are from the valence-band top, and states are counted down to −17 eV. A shell may have gaps between its marks, so its centre is a mean and needn't be a level. Weight in a distant band can pull a mark far out, and the centre too.", "The shares of the highest filled and the lowest empty state are means over any states that are degenerate with them. Those within 0.3 eV can differ, since a flatter band nearby can outweigh that state.", "The rest of the states lies in shells that aren't named, such as most elements' outer s, or in no orbital, as between the atoms. Most metals' empty p shells aren't projected on, so their neighbours' counts and shares take in part of that weight.", "These states are calculated without spin–orbit coupling, which would split Bi 6p and Br 4p.", "The remaining notes are on the crystal's structure and ground state.", "Without spin–orbit coupling, the gap in r²SCAN+rVV10 of a compound of Pb, Bi or Po can be far wider than the real one, as it is in PbTe and Bi₂Te₃.", "With spin–orbit coupling a gap in r²SCAN+rVV10 is usually too narrow, so it needn't be nearer the real one than the gap without."], "values": {"filled_shells": {"K 3p": {"electrons_per_atom": 6.0, "centre_eV": -11.84, "lower_mark_eV": -11.9, "upper_mark_eV": -11.8}, "Bi 6s": {"electrons_per_atom": 2.0, "centre_eV": -9.07, "lower_mark_eV": -12.4, "upper_mark_eV": -2.4}, "Bi 6p": {"electrons_per_atom": 2.0, "centre_eV": null, "lower_mark_eV": null, "upper_mark_eV": -2.6}, "Br 4p": {"electrons_per_atom": 5.6, "centre_eV": -1.12, "lower_mark_eV": -2.6, "upper_mark_eV": -0.4}}, "shares_within_0.3_eV_of_the_valence_band_top_percent": {"Br 4p": 87, "Bi 6s": 12, "the rest": 1}, "shares_within_0.3_eV_of_the_conduction_band_bottom_percent": {"Bi 6p": 59, "Br 4p": 23, "the rest": 18}, "shares_of_the_highest_filled_state_percent": {"Br 4p": 89, "Bi 6s": 11, "the rest": 1}, "shares_of_the_lowest_empty_state_percent": {"Bi 6p": 59, "Br 4p": 19, "the rest": 23}}, "structure": {"cell": {"a": 7.415, "b": 8.083, "c": 13.059, "beta": 123.66}, "sites": [["K", "4e", 0.2111, 0.094, 0.7483], ["Na", "2a", 0, 0, 0], ["Bi", "2d", 0.5, 0, 0.5], ["Br", "4e", 0.1252, 0.185, 0.4431], ["Br", "4e", 0.267, 0.6943, 0.4428], ["Br", "4e", 0.3714, 0.0309, 0.2504]], "relaxed_in": "r²SCAN+rVV10", "starting_structure": "a calculated one from the Alexandria database"}, "ground_state": {"method": "r²SCAN+rVV10", "program": "our DFT code", "energy_above_hull_meV_per_atom": 12, "magnetic_order": "none"}, "notes_on_the_results": {"notes": ["Part of Bi 6p lies far down, among the s bands, which pull its lower mark down to −12.3 eV, and can pull its centre too, which comes out at −3.68 eV, so neither is given as a value.", "The highest energy at which K 3p holds most of the states is −11.73 eV, and the next band begins 2.30 eV above that.", "The remaining notes are on the crystal's structure and ground state.", "An estimate puts this formula's other structure higher. It rests on a stored DFT result in our DFT code's r²SCAN, shifted by a fit to the scale of our DFT code's r²SCAN+rVV10. Only the shift depends on a structure that a learned potential relaxed."]}, "run_times": {"this_property": ["Our DFT code, r²SCAN+rVV10 single point with density of states (20 atoms, 36 k-points, 280-point k-mesh for the density of states): 79 s on 16 vCPUs (Intel Xeon)."]}}